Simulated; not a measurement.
{"material": "amorphous P₂Zr₂O₉ on 4H-SiC", "family": "amorphous insulators on GaN and silicon carbide", "design": {"channel": "4H-SiC", "host": "P", "guest": "Zr", "share": 0.5, "nitrogen": 0}, "what": "one periodic stack of amorphous P₂Zr₂O₉ and 4H-SiC(0001), with two interfaces", "formula": "Zr16C120H24O84P16Si120", "method": "Quenched from the melt with the learned potential PET-MAD, and partly relaxed in r²SCAN with the channel's inner planes held. The barriers use this stack's line-up, HSE06 edges for the channel, and dielectric-dependent PBE0 edges for the vibrating glass. The channel is two mirrored halves, whose backs are capped with hydrogen and face each other across a gap.", "check_against_measurements": {"summary": "Barriers for holes were compared with 18 photoemission values from three groups, mostly of simple oxides on GaN. A change of insulator within one group's values was 0.63 eV off, against 1.03 eV for predicting no change, but among the metal oxides alone it was hardly better than predicting no change. Barriers for electrons failed the same check (1.6 eV off, no better than no change), and oxynitrides, the interface's own dipole and the other properties are unchecked.", "properties": {"barrier for holes": {"bar": "missed, with an error in a change of 0.63 eV, where 0.5 was allowed and predicting no change gives 1.03", "least_change_taken_as_resolved": "0.65 eV"}}, "failed": {"barrier for electrons": "an error in a change of 1.63 eV, against a bar of 0.50 and 1.60 for predicting no change"}}, "known_limit": "Against 12 measured cases on GaN and SiC, ten of this method's conduction edges were within about 0.8 eV, as often high as low. MgO's was about 3 eV too low, and that of an oxide of Al and Ti 1.5 eV too high. So a change in the barrier for electrons between insulators was no better than predicting none.", "caveats": ["By our own rule, a cell is partly crystallised if its cations' strongest Bragg peak is over half a perfect crystal's. Glassy ones have 0.15 to 0.4 of it, and some lie between.", "The hybrid's gaps of these glasses can miss those of real films by about 2 eV either way. Silica's is 9.9 eV against a measured 8.9 (Afanas'ev and Stesmans, 2000), and MgO's barriers on GaN are 2.3 eV for holes and 0.1 for electrons, against a measured 1.2 and 2.8 (Supardan and colleagues, 2019)."], "quench_ps": 13.8, "partly_crystallised": false, "strongest_bragg_peak_of_the_cations": 0.265, "barriers_ev": {"electrons": 1.876, "holes": 2.601}, "r2scan_gap_at_one_k_point_ev": 2.08, "largest_force_left_ev_angstrom": 0.334, "structure_from_learned_potential": {"lattice_angstrom": [[9.228, 5.328, 0.0], [-9.228, 5.328, 0.0], [0.0, 0.0, 46.415]], "sites_fractional": [["Si", 0.9953, 0.4998, 0.5915], ["Si", 0.1657, 0.8363, 0.5905], ["Si", 0.996, 0.0003, 0.5877], ["Si", 0.1621, 0.3357, 0.5907], ["Si", 0.3294, 0.6661, 0.5903], ["Si", 0.3254, 0.1604, 0.5921], ["Si", 0.4957, 0.5047, 0.5911], ["Si", 0.6706, 0.8368, 0.5882], ["Si", 0.5009, 0.9968, 0.5896], ["Si", 0.6647, 0.337, 0.591], ["Si", 0.831, 0.6652, 0.5902], ["Si", 0.8329, 0.164, 0.5898], ["C", 0.1632, 0.668, 0.5775], ["C", 0.3336, 0.0005, 0.5772], ["C", 0.1651, 0.1682, 0.5774], ["C", 0.3296, 0.5003, 0.5768], ["C", 0.4991, 0.8299, 0.5764], ["C", 0.4927, 0.3323, 0.579], ["C", 0.6648, 0.6664, 0.5768], ["C", 0.8325, 0.0016, 0.5742], ["C", 0.6663, 0.1677, 0.5779], ["C", 0.832, 0.5003, 0.5764], ["C", 0.9988, 0.8337, 0.5768], ["C", 0.9959, 0.3336, 0.577], ["Si", 0.1657, 0.6669, 0.5365], ["Si", 0.3334, 0.0003, 0.5363], ["Si", 0.1671, 0.1675, 0.5363], ["Si", 0.3329, 0.5001, 0.5362], ["Si", 0.4996, 0.8323, 0.5359], ["Si", 0.4981, 0.3329, 0.5371], ["Si", 0.666, 0.6661, 0.5361], ["Si", 0.8332, 0.0005, 0.5348], ["Si", 0.6671, 0.1673, 0.5366], ["Si", 0.8334, 0.4999, 0.5363], ["Si", 0.9998, 0.8329, 0.536], ["Si", 0.999, 0.3334, 0.5364], ["C", 0.1667, 0.5, 0.5227], ["C", 0.3333, 0.8333, 0.5227], ["C", 0.1667, 1.0, 0.5227], ["C", 0.3333, 0.3333, 0.5227], ["C", 0.5, 0.6667, 0.5227], ["C", 0.5, 0.1667, 0.5227], ["C", 0.6667, 0.5, 0.5227], ["C", 0.8333, 0.8333, 0.5227], ["C", 0.6667, 1.0, 0.5227], ["C", 0.8333, 0.3333, 0.5227], ["C", 0.0, 0.6667, 0.5227], ["C", 0.0, 0.1667, 0.5227], ["Si", 0.1667, 0.5, 0.4819], ["Si", 0.3333, 0.8333, 0.4819], ["Si", 0.1667, 1.0, 0.4819], ["Si", 0.3333, 0.3333, 0.4819], ["Si", 0.5, 0.6667, 0.4819], ["Si", 0.5, 0.1667, 0.4819], ["Si", 0.6667, 0.5, 0.4819], ["Si", 0.8333, 0.8333, 0.4819], ["Si", 0.6667, 1.0, 0.4819], ["Si", 0.8333, 0.3333, 0.4819], ["Si", 0.0, 0.6667, 0.4819], ["Si", 0.0, 0.1667, 0.4819], ["C", 0.1667, 0.6667, 0.4683], ["C", 0.3333, 0.0, 0.4683], ["C", 0.1667, 0.1667, 0.4683], ["C", 0.3333, 0.5, 0.4683], ["C", 0.5, 0.8333, 0.4683], ["C", 0.5, 0.3333, 0.4683], ["C", 0.6667, 0.6667, 0.4683], ["C", 0.8333, 0.0, 0.4683], ["C", 0.6667, 0.1667, 0.4683], ["C", 0.8333, 0.5, 0.4683], ["C", 0.0, 0.8333, 0.4683], ["C", 0.0, 0.3333, 0.4683], ["Si", 0.1667, 0.6667, 0.4277], ["Si", 0.3333, 0.0, 0.4277], ["Si", 0.1667, 0.1667, 0.4277], ["Si", 0.3333, 0.5, 0.4277], ["Si", 0.5, 0.8333, 0.4277], ["Si", 0.5, 0.3333, 0.4277], ["Si", 0.6667, 0.6667, 0.4277], ["Si", 0.8333, 0.0, 0.4277], ["Si", 0.6667, 0.1667, 0.4277], ["Si", 0.8333, 0.5, 0.4277], ["Si", 0.0, 0.8333, 0.4277], ["Si", 0.0, 0.3333, 0.4277], ["C", 1.0, 0.5, 0.4142], ["C", 0.1667, 0.8333, 0.4142], ["C", 0.0, 0.0, 0.4142], ["C", 0.1667, 0.3333, 0.4142], ["C", 0.3333, 0.6667, 0.4142], ["C", 0.3333, 0.1667, 0.4142], ["C", 0.5, 0.5, 0.4142], ["C", 0.6667, 0.8333, 0.4142], ["C", 0.5, 1.0, 0.4142], ["C", 0.6667, 0.3333, 0.4142], ["C", 0.8333, 0.6667, 0.4142], ["C", 0.8333, 0.1667, 0.4142], ["Si", 1.0, 0.5, 0.3734], ["Si", 0.1667, 0.8333, 0.3734], ["Si", 0.0, 0.0, 0.3734], ["Si", 0.1667, 0.3333, 0.3734], ["Si", 0.3333, 0.6667, 0.3734], ["Si", 0.3333, 0.1667, 0.3734], ["Si", 0.5, 0.5, 0.3734], ["Si", 0.6667, 0.8333, 0.3734], ["Si", 0.5, 1.0, 0.3734], ["Si", 0.6667, 0.3333, 0.3734], ["Si", 0.8333, 0.6667, 0.3734], ["Si", 0.8333, 0.1667, 0.3734], ["C", 0.1667, 0.6667, 0.3598], ["C", 0.3333, 0.0, 0.3598], ["C", 0.1667, 0.1667, 0.3598], ["C", 0.3333, 0.5, 0.3598], ["C", 0.5, 0.8333, 0.3598], ["C", 0.5, 0.3333, 0.3598], ["C", 0.6667, 0.6667, 0.3598], ["C", 0.8333, 0.0, 0.3598], ["C", 0.6667, 0.1667, 0.3598], ["C", 0.8333, 0.5, 0.3598], ["C", 0.0, 0.8333, 0.3598], ["C", 0.0, 0.3333, 0.3598], ["H", 0.1667, 0.6667, 0.3368], ["H", 0.3333, 0.0, 0.3368], ["H", 0.1667, 0.1667, 0.3368], ["H", 0.3333, 0.5, 0.3368], ["H", 0.5, 0.8333, 0.3368], ["H", 0.5, 0.3333, 0.3368], ["H", 0.6667, 0.6667, 0.3368], ["H", 0.8333, 0.0, 0.3368], ["H", 0.6667, 0.1667, 0.3368], ["H", 0.8333, 0.5, 0.3368], ["H", 0.0, 0.8333, 0.3368], ["H", 0.0, 0.3333, 0.3368], ["Si", 0.0013, 0.504, 0.002], ["Si", 0.1643, 0.8334, 0.0024], ["Si", 0.0023, 0.003, 0.9963], ["Si", 0.1714, 0.3376, 0.9997], ["Si", 0.3311, 0.6711, 0.0032], ["Si", 0.3292, 0.1646, 0.0004], ["Si", 0.4978, 0.5001, 0.0002], ["Si", 0.6659, 0.8347, 0.9987], ["Si", 0.4992, 0.0042, 0.0006], ["Si", 0.6647, 0.3365, 0.999], ["Si", 0.8305, 0.6706, 0.9973], ["Si", 0.8318, 0.1762, 0.9965], ["C", 0.165, 0.6688, 0.0162], ["C", 0.3314, 0.9996, 0.0143], ["C", 0.1641, 0.1684, 0.0131], ["C", 0.3338, 0.5037, 0.014], ["C", 0.5006, 0.8369, 0.0134], ["C", 0.4973, 0.3336, 0.0133], ["C", 0.6645, 0.6669, 0.013], ["C", 0.8347, 0.0055, 0.0106], ["C", 0.6656, 0.1701, 0.0133], ["C", 0.8331, 0.5038, 0.0126], ["C", 0.998, 0.836, 0.0125], ["C", 0.0028, 0.3365, 0.0125], ["Si", 0.166, 0.6669, 0.0557], ["Si", 0.3332, 0.0001, 0.0547], ["Si", 0.1653, 0.1665, 0.0538], ["Si", 0.3334, 0.5002, 0.0546], ["Si", 0.5009, 0.8345, 0.0543], ["Si", 0.4998, 0.3334, 0.054], ["Si", 0.6666, 0.6666, 0.0537], ["Si", 0.8342, 0.0016, 0.0526], ["Si", 0.6668, 0.1673, 0.0538], ["Si", 0.833, 0.501, 0.0537], ["Si", 0.999, 0.834, 0.0537], ["Si", 0.0002, 0.333, 0.0538], ["C", 0.1667, 0.5, 0.0677], ["C", 0.3333, 0.8333, 0.0677], ["C", 0.1667, 1.0, 0.0677], ["C", 0.3333, 0.3333, 0.0677], ["C", 0.5, 0.6667, 0.0677], ["C", 0.5, 0.1667, 0.0677], ["C", 0.6667, 0.5, 0.0677], ["C", 0.8333, 0.8333, 0.0677], ["C", 0.6667, 1.0, 0.0677], ["C", 0.8333, 0.3333, 0.0677], ["C", 0.0, 0.6667, 0.0677], ["C", 0.0, 0.1667, 0.0677], ["Si", 0.1667, 0.5, 0.1085], ["Si", 0.3333, 0.8333, 0.1085], ["Si", 0.1667, 1.0, 0.1085], ["Si", 0.3333, 0.3333, 0.1085], ["Si", 0.5, 0.6667, 0.1085], ["Si", 0.5, 0.1667, 0.1085], ["Si", 0.6667, 0.5, 0.1085], ["Si", 0.8333, 0.8333, 0.1085], ["Si", 0.6667, 1.0, 0.1085], ["Si", 0.8333, 0.3333, 0.1085], ["Si", 0.0, 0.6667, 0.1085], ["Si", 0.0, 0.1667, 0.1085], ["C", 0.1667, 0.6667, 0.1221], ["C", 0.3333, 0.0, 0.1221], ["C", 0.1667, 0.1667, 0.1221], ["C", 0.3333, 0.5, 0.1221], ["C", 0.5, 0.8333, 0.1221], ["C", 0.5, 0.3333, 0.1221], ["C", 0.6667, 0.6667, 0.1221], ["C", 0.8333, 0.0, 0.1221], ["C", 0.6667, 0.1667, 0.1221], ["C", 0.8333, 0.5, 0.1221], ["C", 0.0, 0.8333, 0.1221], ["C", 0.0, 0.3333, 0.1221], ["Si", 0.1667, 0.6667, 0.1628], ["Si", 0.3333, 0.0, 0.1628], ["Si", 0.1667, 0.1667, 0.1628], ["Si", 0.3333, 0.5, 0.1628], ["Si", 0.5, 0.8333, 0.1628], ["Si", 0.5, 0.3333, 0.1628], ["Si", 0.6667, 0.6667, 0.1628], ["Si", 0.8333, 0.0, 0.1628], ["Si", 0.6667, 0.1667, 0.1628], ["Si", 0.8333, 0.5, 0.1628], ["Si", 0.0, 0.8333, 0.1628], ["Si", 0.0, 0.3333, 0.1628], ["C", 1.0, 0.5, 0.1762], ["C", 0.1667, 0.8333, 0.1762], ["C", 0.0, 0.0, 0.1762], ["C", 0.1667, 0.3333, 0.1762], ["C", 0.3333, 0.6667, 0.1762], ["C", 0.3333, 0.1667, 0.1762], ["C", 0.5, 0.5, 0.1762], ["C", 0.6667, 0.8333, 0.1762], ["C", 0.5, 1.0, 0.1762], ["C", 0.6667, 0.3333, 0.1762], ["C", 0.8333, 0.6667, 0.1762], ["C", 0.8333, 0.1667, 0.1762], ["Si", 1.0, 0.5, 0.217], ["Si", 0.1667, 0.8333, 0.217], ["Si", 0.0, 0.0, 0.217], ["Si", 0.1667, 0.3333, 0.217], ["Si", 0.3333, 0.6667, 0.217], ["Si", 0.3333, 0.1667, 0.217], ["Si", 0.5, 0.5, 0.217], ["Si", 0.6667, 0.8333, 0.217], ["Si", 0.5, 1.0, 0.217], ["Si", 0.6667, 0.3333, 0.217], ["Si", 0.8333, 0.6667, 0.217], ["Si", 0.8333, 0.1667, 0.217], ["C", 0.1667, 0.6667, 0.2306], ["C", 0.3333, 0.0, 0.2306], ["C", 0.1667, 0.1667, 0.2306], ["C", 0.3333, 0.5, 0.2306], ["C", 0.5, 0.8333, 0.2306], ["C", 0.5, 0.3333, 0.2306], ["C", 0.6667, 0.6667, 0.2306], ["C", 0.8333, 0.0, 0.2306], ["C", 0.6667, 0.1667, 0.2306], ["C", 0.8333, 0.5, 0.2306], ["C", 0.0, 0.8333, 0.2306], ["C", 0.0, 0.3333, 0.2306], ["H", 0.1667, 0.6667, 0.2536], ["H", 0.3333, 0.0, 0.2536], ["H", 0.1667, 0.1667, 0.2536], ["H", 0.3333, 0.5, 0.2536], ["H", 0.5, 0.8333, 0.2536], ["H", 0.5, 0.3333, 0.2536], ["H", 0.6667, 0.6667, 0.2536], ["H", 0.8333, 0.0, 0.2536], ["H", 0.6667, 0.1667, 0.2536], ["H", 0.8333, 0.5, 0.2536], ["H", 0.0, 0.8333, 0.2536], ["H", 0.0, 0.3333, 0.2536], ["P", 0.4723, 0.9992, 0.9322], ["Zr", 0.3007, 0.2968, 0.8141], ["O", 0.0156, 0.9978, 0.9608], ["Zr", 0.0033, 0.8278, 0.708], ["O", 0.7716, 0.8294, 0.8208], ["O", 0.4761, 0.4874, 0.9644], ["O", 0.2276, 0.1852, 0.7758], ["O", 0.3452, 0.5373, 0.9253], ["O", 0.8575, 0.7416, 0.7427], ["O", 0.7372, 0.3309, 0.6756], ["O", 0.1198, 0.1712, 0.8322], ["O", 0.2439, 0.7141, 0.6722], ["O", 0.0501, 0.2269, 0.7474], ["O", 0.495, 0.5302, 0.6263], ["O", 0.8817, 0.0891, 0.8687], ["O", 0.1148, 0.965, 0.6699], ["P", 0.3418, 0.4203, 0.9435], ["O", 0.1173, 0.5155, 0.7032], ["O", 0.4246, 0.9645, 0.825], ["O", 0.2853, 0.4779, 0.8066], ["P", 0.9285, 0.4075, 0.8217], ["O", 0.6267, 0.705, 0.9036], ["O", 0.0869, 0.5409, 0.8152], ["O", 0.3365, 0.0016, 0.9237], ["Zr", 0.7665, 0.3187, 0.9311], ["O", 0.5332, 0.8945, 0.8664], ["O", 0.163, 0.8055, 0.9662], ["O", 0.7524, 0.6026, 0.8473], ["O", 0.6367, 0.3611, 0.8975], ["O", 0.8259, 0.6604, 0.6247], ["Zr", 0.4952, 0.9133, 0.787], ["O", 0.327, 0.473, 0.6694], ["Zr", 0.4454, 0.7109, 0.8958], ["O", 0.977, 0.0004, 0.623], ["P", 0.4827, 0.564, 0.6595], ["O", 0.0307, 0.532, 0.966], ["O", 0.8998, 0.4276, 0.8531], ["O", 0.7682, 0.2184, 0.7588], ["O", 0.3102, 0.1432, 0.9665], ["O", 0.0773, 0.7345, 0.8718], ["P", 0.2315, 0.9871, 0.6488], ["O", 0.6058, 0.1183, 0.9182], ["O", 0.0802, 0.0162, 0.7354], ["O", 0.9223, 0.2778, 0.9043], ["O", 0.3162, 0.7171, 0.7914], ["O", 0.1416, 0.497, 0.7653], ["O", 0.0738, 0.1581, 0.9071], ["P", 0.0809, 0.1127, 0.7595], ["O", 0.625, 0.8717, 0.7647], ["O", 0.6646, 0.0056, 0.8193], ["O", 0.8986, 0.6653, 0.683], ["O", 0.6102, 0.3375, 0.7599], ["O", 0.9065, 0.5063, 0.9137], ["O", 0.6663, 0.3484, 0.9645], ["Zr", 0.779, 0.8048, 0.933], ["O", 0.2017, 0.3531, 0.9638], ["O", 0.2907, 0.1248, 0.6279], ["Zr", 0.9082, 0.0708, 0.8284], ["Zr", 0.1617, 0.503, 0.6521], ["Zr", 0.7881, 0.54, 0.7701], ["O", 0.3032, 0.6734, 0.9678], ["O", 0.5839, 0.5215, 0.6741], ["O", 0.3383, 0.3035, 0.9245], ["O", 0.5045, 0.9729, 0.6237], ["O", 0.3177, 0.6621, 0.6255], ["O", 0.6317, 0.0538, 0.6782], ["O", 0.859, 0.2302, 0.7036], ["O", 0.1547, 0.3514, 0.6252], ["O", 0.8173, 0.4225, 0.8039], ["O", 0.8477, 0.983, 0.6695], ["O", 0.6248, 0.1637, 0.8542], ["O", 0.9624, 0.8369, 0.9063], ["P", 0.8432, 0.9961, 0.6384], ["O", 0.9652, 0.8645, 0.8506], ["P", 0.0557, 0.8616, 0.8796], ["O", 0.3702, 0.7442, 0.7187], ["O", 0.8979, 0.4987, 0.7412], ["P", 0.1677, 0.6706, 0.9545], ["P", 0.7126, 0.2008, 0.6925], ["O", 0.1713, 0.8562, 0.6263], ["Zr", 0.4628, 0.8753, 0.6607], ["O", 0.8113, 0.0058, 0.9185], ["P", 0.5587, 0.008, 0.8441], ["Zr", 0.9732, 0.366, 0.7372], ["Zr", 0.0609, 0.5457, 0.8871], ["P", 0.2236, 0.686, 0.7061], ["O", 0.1806, 0.674, 0.9228], ["O", 0.4663, 0.3265, 0.8361], ["O", 0.26, 0.5876, 0.8742], ["Zr", 0.6494, 0.3701, 0.8586], ["O", 0.7051, 0.8657, 0.6234], ["O", 0.1446, 0.7633, 0.7179], ["O", 0.84, 0.1343, 0.6255], ["O", 0.6048, 0.1887, 0.7177], ["O", 0.6675, 0.357, 0.6249], ["O", 0.4596, 0.8551, 0.9241], ["P", 0.9234, 0.1341, 0.9015], ["Zr", 0.7552, 0.5143, 0.6567], ["O", 0.9555, 0.0203, 0.7819], ["O", 0.833, 0.2155, 0.9631], ["Zr", 0.7605, 0.8055, 0.7729], ["O", 0.002, 0.5014, 0.6269], ["O", 0.9071, 0.7179, 0.8027], ["Zr", 0.1945, 0.0825, 0.9297], ["O", 0.4943, 0.0704, 0.7635], ["O", 0.1863, 0.0085, 0.8817], ["O", 0.9316, 0.2702, 0.8152], ["O", 0.6603, 0.8252, 0.9642], ["O", 0.8223, 0.6841, 0.9628], ["P", 0.8444, 0.7396, 0.8309], ["O", 0.5303, 0.723, 0.6642], ["P", 0.2122, 0.5565, 0.7938], ["O", 0.3578, 0.9965, 0.6654], ["O", 0.6388, 0.598, 0.7783], ["O", 0.4925, 0.0085, 0.9656], ["P", 0.6244, 0.2077, 0.7515]]}, "structure_after_r2scan": {"lattice_angstrom": [[9.228, 5.328, 0.0], [-9.228, 5.328, 0.0], [0.0, 0.0, 46.415]], "sites_fractional": [["Si", 0.999, 0.5001, 0.5922], ["Si", 0.1667, 0.835, 0.5901], ["Si", 0.9968, 0.999, 0.5879], ["Si", 0.165, 0.3364, 0.5914], ["Si", 0.3324, 0.6681, 0.5907], ["Si", 0.3274, 0.1585, 0.5925], ["Si", 0.4984, 0.504, 0.5913], ["Si", 0.6707, 0.8371, 0.5882], ["Si", 0.5024, 0.9986, 0.5889], ["Si", 0.6665, 0.3354, 0.5909], ["Si", 0.8324, 0.6647, 0.5906], ["Si", 0.8345, 0.1642, 0.5898], ["C", 0.1655, 0.6674, 0.5778], ["C", 0.334, 0.9998, 0.5769], ["C", 0.1666, 0.168, 0.5782], ["C", 0.3323, 0.5013, 0.5773], ["C", 0.5001, 0.8307, 0.5763], ["C", 0.4943, 0.3315, 0.5792], ["C", 0.6664, 0.667, 0.5771], ["C", 0.8337, 0.0011, 0.5744], ["C", 0.6684, 0.168, 0.5773], ["C", 0.8345, 0.5001, 0.5769], ["C", 0.9999, 0.8331, 0.5769], ["C", 0.9984, 0.3336, 0.5775], ["Si", 0.166, 0.6665, 0.5366], ["Si", 0.3334, 0.0003, 0.5362], ["Si", 0.1674, 0.1676, 0.5366], ["Si", 0.3332, 0.5002, 0.5365], ["Si", 0.4997, 0.832, 0.5358], ["Si", 0.4981, 0.3325, 0.5371], ["Si", 0.6664, 0.6663, 0.5362], ["Si", 0.8333, 0.0003, 0.5349], ["Si", 0.6677, 0.1674, 0.5364], ["Si", 0.8341, 0.4999, 0.5365], ["Si", 0.9998, 0.8326, 0.5361], ["Si", 0.9993, 0.3335, 0.5366], ["C", 0.1667, 0.5, 0.5227], ["C", 0.3333, 0.8333, 0.5227], ["C", 0.1667, 1.0, 0.5227], ["C", 0.3333, 0.3333, 0.5227], ["C", 0.5, 0.6667, 0.5227], ["C", 0.5, 0.1667, 0.5227], ["C", 0.6667, 0.5, 0.5227], ["C", 0.8333, 0.8333, 0.5227], ["C", 0.6667, 1.0, 0.5227], ["C", 0.8333, 0.3333, 0.5227], ["C", 0.0, 0.6667, 0.5227], ["C", 0.0, 0.1667, 0.5227], ["Si", 0.1667, 0.5, 0.4819], ["Si", 0.3333, 0.8333, 0.4819], ["Si", 0.1667, 1.0, 0.4819], ["Si", 0.3333, 0.3333, 0.4819], ["Si", 0.5, 0.6667, 0.4819], ["Si", 0.5, 0.1667, 0.4819], ["Si", 0.6667, 0.5, 0.4819], ["Si", 0.8333, 0.8333, 0.4819], ["Si", 0.6667, 1.0, 0.4819], ["Si", 0.8333, 0.3333, 0.4819], ["Si", 0.0, 0.6667, 0.4819], ["Si", 0.0, 0.1667, 0.4819], ["C", 0.1667, 0.6667, 0.4683], ["C", 0.3333, 0.0, 0.4683], ["C", 0.1667, 0.1667, 0.4683], ["C", 0.3333, 0.5, 0.4683], ["C", 0.5, 0.8333, 0.4683], ["C", 0.5, 0.3333, 0.4683], ["C", 0.6667, 0.6667, 0.4683], ["C", 0.8333, 0.0, 0.4683], ["C", 0.6667, 0.1667, 0.4683], ["C", 0.8333, 0.5, 0.4683], ["C", 0.0, 0.8333, 0.4683], ["C", 0.0, 0.3333, 0.4683], ["Si", 0.1667, 0.6667, 0.4277], ["Si", 0.3333, 0.0, 0.4277], ["Si", 0.1667, 0.1667, 0.4277], ["Si", 0.3333, 0.5, 0.4277], ["Si", 0.5, 0.8333, 0.4277], ["Si", 0.5, 0.3333, 0.4277], ["Si", 0.6667, 0.6667, 0.4277], ["Si", 0.8333, 0.0, 0.4277], ["Si", 0.6667, 0.1667, 0.4277], ["Si", 0.8333, 0.5, 0.4277], ["Si", 0.0, 0.8333, 0.4277], ["Si", 0.0, 0.3333, 0.4277], ["C", 1.0, 0.5, 0.4142], ["C", 0.1667, 0.8333, 0.4142], ["C", 0.0, 0.0, 0.4142], ["C", 0.1667, 0.3333, 0.4142], ["C", 0.3333, 0.6667, 0.4142], ["C", 0.3333, 0.1667, 0.4142], ["C", 0.5, 0.5, 0.4142], ["C", 0.6667, 0.8333, 0.4142], ["C", 0.5, 1.0, 0.4142], ["C", 0.6667, 0.3333, 0.4142], ["C", 0.8333, 0.6667, 0.4142], ["C", 0.8333, 0.1667, 0.4142], ["Si", 1.0, 0.5, 0.3734], ["Si", 0.1667, 0.8333, 0.3734], ["Si", 0.0, 0.0, 0.3734], ["Si", 0.1667, 0.3333, 0.3734], ["Si", 0.3333, 0.6667, 0.3734], ["Si", 0.3333, 0.1667, 0.3734], ["Si", 0.5, 0.5, 0.3734], ["Si", 0.6667, 0.8333, 0.3734], ["Si", 0.5, 1.0, 0.3734], ["Si", 0.6667, 0.3333, 0.3734], ["Si", 0.8333, 0.6667, 0.3734], ["Si", 0.8333, 0.1667, 0.3734], ["C", 0.1667, 0.6667, 0.3598], ["C", 0.3333, 0.0, 0.3598], ["C", 0.1667, 0.1667, 0.3598], ["C", 0.3333, 0.5, 0.3598], ["C", 0.5, 0.8333, 0.3598], ["C", 0.5, 0.3333, 0.3598], ["C", 0.6667, 0.6667, 0.3598], ["C", 0.8333, 0.0, 0.3598], ["C", 0.6667, 0.1667, 0.3598], ["C", 0.8333, 0.5, 0.3598], ["C", 0.0, 0.8333, 0.3598], ["C", 0.0, 0.3333, 0.3598], ["H", 0.1667, 0.6667, 0.3368], ["H", 0.3333, 0.0, 0.3368], ["H", 0.1667, 0.1667, 0.3368], ["H", 0.3333, 0.5, 0.3368], ["H", 0.5, 0.8333, 0.3368], ["H", 0.5, 0.3333, 0.3368], ["H", 0.6667, 0.6667, 0.3368], ["H", 0.8333, 0.0, 0.3368], ["H", 0.6667, 0.1667, 0.3368], ["H", 0.8333, 0.5, 0.3368], ["H", 0.0, 0.8333, 0.3368], ["H", 0.0, 0.3333, 0.3368], ["Si", 0.0015, 0.5017, 0.0023], ["Si", 0.1647, 0.8308, 0.0023], ["Si", 0.0041, 0.0004, 0.9965], ["Si", 0.1715, 0.3351, 0.0002], ["Si", 0.3313, 0.6688, 0.0032], ["Si", 0.3309, 0.163, 0.0009], ["Si", 0.4977, 0.4984, 0.0006], ["Si", 0.6658, 0.8323, 0.9989], ["Si", 0.4999, 0.0008, 0.0006], ["Si", 0.6649, 0.3335, 0.9991], ["Si", 0.8302, 0.6679, 0.9978], ["Si", 0.8328, 0.1727, 0.9972], ["C", 0.1652, 0.6669, 0.0163], ["C", 0.3325, 0.9973, 0.0141], ["C", 0.1652, 0.1665, 0.0132], ["C", 0.3338, 0.502, 0.0141], ["C", 0.5008, 0.8345, 0.0135], ["C", 0.4985, 0.3325, 0.0134], ["C", 0.6645, 0.6651, 0.0132], ["C", 0.8355, 0.0029, 0.0105], ["C", 0.6658, 0.1673, 0.0133], ["C", 0.8331, 0.5014, 0.0126], ["C", 0.9987, 0.8335, 0.0126], ["C", 0.003, 0.3343, 0.0127], ["Si", 0.1661, 0.6667, 0.0557], ["Si", 0.3332, 0.9995, 0.0546], ["Si", 0.1654, 0.166, 0.0539], ["Si", 0.3335, 0.5001, 0.0547], ["Si", 0.5008, 0.8339, 0.0543], ["Si", 0.5, 0.3331, 0.054], ["Si", 0.6664, 0.6662, 0.0538], ["Si", 0.8343, 0.0009, 0.0526], ["Si", 0.6667, 0.1667, 0.0538], ["Si", 0.833, 0.5005, 0.0537], ["Si", 0.9992, 0.8335, 0.0536], ["Si", 0.0004, 0.3327, 0.0539], ["C", 0.1667, 0.5, 0.0677], ["C", 0.3333, 0.8333, 0.0677], ["C", 0.1667, 1.0, 0.0677], ["C", 0.3333, 0.3333, 0.0677], ["C", 0.5, 0.6667, 0.0677], ["C", 0.5, 0.1667, 0.0677], ["C", 0.6667, 0.5, 0.0677], ["C", 0.8333, 0.8333, 0.0677], ["C", 0.6667, 1.0, 0.0677], ["C", 0.8333, 0.3333, 0.0677], ["C", 0.0, 0.6667, 0.0677], ["C", 0.0, 0.1667, 0.0677], ["Si", 0.1667, 0.5, 0.1085], ["Si", 0.3333, 0.8333, 0.1085], ["Si", 0.1667, 1.0, 0.1085], ["Si", 0.3333, 0.3333, 0.1085], ["Si", 0.5, 0.6667, 0.1085], ["Si", 0.5, 0.1667, 0.1085], ["Si", 0.6667, 0.5, 0.1085], ["Si", 0.8333, 0.8333, 0.1085], ["Si", 0.6667, 1.0, 0.1085], ["Si", 0.8333, 0.3333, 0.1085], ["Si", 0.0, 0.6667, 0.1085], ["Si", 0.0, 0.1667, 0.1085], ["C", 0.1667, 0.6667, 0.1221], ["C", 0.3333, 0.0, 0.1221], ["C", 0.1667, 0.1667, 0.1221], ["C", 0.3333, 0.5, 0.1221], ["C", 0.5, 0.8333, 0.1221], ["C", 0.5, 0.3333, 0.1221], ["C", 0.6667, 0.6667, 0.1221], ["C", 0.8333, 0.0, 0.1221], ["C", 0.6667, 0.1667, 0.1221], ["C", 0.8333, 0.5, 0.1221], ["C", 0.0, 0.8333, 0.1221], ["C", 0.0, 0.3333, 0.1221], ["Si", 0.1667, 0.6667, 0.1628], ["Si", 0.3333, 0.0, 0.1628], ["Si", 0.1667, 0.1667, 0.1628], ["Si", 0.3333, 0.5, 0.1628], ["Si", 0.5, 0.8333, 0.1628], ["Si", 0.5, 0.3333, 0.1628], ["Si", 0.6667, 0.6667, 0.1628], ["Si", 0.8333, 0.0, 0.1628], ["Si", 0.6667, 0.1667, 0.1628], ["Si", 0.8333, 0.5, 0.1628], ["Si", 0.0, 0.8333, 0.1628], ["Si", 0.0, 0.3333, 0.1628], ["C", 1.0, 0.5, 0.1762], ["C", 0.1667, 0.8333, 0.1762], ["C", 0.0, 0.0, 0.1762], ["C", 0.1667, 0.3333, 0.1762], ["C", 0.3333, 0.6667, 0.1762], ["C", 0.3333, 0.1667, 0.1762], ["C", 0.5, 0.5, 0.1762], ["C", 0.6667, 0.8333, 0.1762], ["C", 0.5, 1.0, 0.1762], ["C", 0.6667, 0.3333, 0.1762], ["C", 0.8333, 0.6667, 0.1762], ["C", 0.8333, 0.1667, 0.1762], ["Si", 1.0, 0.5, 0.217], ["Si", 0.1667, 0.8333, 0.217], ["Si", 0.0, 0.0, 0.217], ["Si", 0.1667, 0.3333, 0.217], ["Si", 0.3333, 0.6667, 0.217], ["Si", 0.3333, 0.1667, 0.217], ["Si", 0.5, 0.5, 0.217], ["Si", 0.6667, 0.8333, 0.217], ["Si", 0.5, 1.0, 0.217], ["Si", 0.6667, 0.3333, 0.217], ["Si", 0.8333, 0.6667, 0.217], ["Si", 0.8333, 0.1667, 0.217], ["C", 0.1667, 0.6667, 0.2306], ["C", 0.3333, 0.0, 0.2306], ["C", 0.1667, 0.1667, 0.2306], ["C", 0.3333, 0.5, 0.2306], ["C", 0.5, 0.8333, 0.2306], ["C", 0.5, 0.3333, 0.2306], ["C", 0.6667, 0.6667, 0.2306], ["C", 0.8333, 0.0, 0.2306], ["C", 0.6667, 0.1667, 0.2306], ["C", 0.8333, 0.5, 0.2306], ["C", 0.0, 0.8333, 0.2306], ["C", 0.0, 0.3333, 0.2306], ["H", 0.1667, 0.6667, 0.2536], ["H", 0.3333, 0.0, 0.2536], ["H", 0.1667, 0.1667, 0.2536], ["H", 0.3333, 0.5, 0.2536], ["H", 0.5, 0.8333, 0.2536], ["H", 0.5, 0.3333, 0.2536], ["H", 0.6667, 0.6667, 0.2536], ["H", 0.8333, 0.0, 0.2536], ["H", 0.6667, 0.1667, 0.2536], ["H", 0.8333, 0.5, 0.2536], ["H", 0.0, 0.8333, 0.2536], ["H", 0.0, 0.3333, 0.2536], ["P", 0.4762, 0.9891, 0.9319], ["Zr", 0.2953, 0.2475, 0.8139], ["O", 0.0235, 0.9959, 0.9611], ["Zr", 0.0148, 0.8102, 0.7074], ["O", 0.7701, 0.7974, 0.8188], ["O", 0.4751, 0.4846, 0.9647], ["O", 0.2286, 0.1413, 0.7752], ["O", 0.3413, 0.5322, 0.9259], ["O", 0.8691, 0.7171, 0.7418], ["O", 0.7592, 0.3224, 0.6737], ["O", 0.1131, 0.1269, 0.8321], ["O", 0.2948, 0.7114, 0.6809], ["O", 0.0669, 0.2151, 0.7496], ["O", 0.5011, 0.5275, 0.6266], ["O", 0.88, 0.0687, 0.8683], ["O", 0.1212, 0.9574, 0.6702], ["P", 0.3407, 0.4164, 0.9439], ["O", 0.1355, 0.507, 0.7071], ["O", 0.4241, 0.9373, 0.8164], ["O", 0.2657, 0.4162, 0.805], ["P", 0.933, 0.378, 0.8225], ["O", 0.6166, 0.6913, 0.9037], ["O", 0.0961, 0.5078, 0.8193], ["O", 0.3466, 0.0035, 0.924], ["Zr", 0.7655, 0.3025, 0.9321], ["O", 0.5163, 0.8641, 0.8608], ["O", 0.1625, 0.8014, 0.9659], ["O", 0.7522, 0.5727, 0.8452], ["O", 0.6404, 0.3347, 0.8952], ["O", 0.8273, 0.6575, 0.6252], ["Zr", 0.4803, 0.8629, 0.7788], ["O", 0.3379, 0.4688, 0.6696], ["Zr", 0.4392, 0.6983, 0.8942], ["O", 0.9739, 0.9941, 0.6232], ["P", 0.4946, 0.5575, 0.6599], ["O", 0.0317, 0.5282, 0.9664], ["O", 0.8949, 0.3933, 0.8535], ["O", 0.775, 0.1902, 0.758], ["O", 0.3157, 0.1421, 0.9669], ["O", 0.0599, 0.6986, 0.8715], ["P", 0.2362, 0.9774, 0.6487], ["O", 0.6134, 0.1021, 0.9178], ["O", 0.0757, 0.9963, 0.7335], ["O", 0.929, 0.2648, 0.9038], ["O", 0.3363, 0.6703, 0.7968], ["O", 0.1303, 0.4799, 0.7681], ["O", 0.0774, 0.1427, 0.9056], ["P", 0.0839, 0.0881, 0.7591], ["O", 0.6339, 0.8453, 0.7606], ["O", 0.6602, 0.9663, 0.8147], ["O", 0.9191, 0.6475, 0.682], ["O", 0.616, 0.3073, 0.7628], ["O", 0.9044, 0.4891, 0.9154], ["O", 0.6652, 0.3387, 0.9644], ["Zr", 0.7695, 0.7891, 0.933], ["O", 0.2013, 0.3478, 0.9641], ["O", 0.2964, 0.1178, 0.6286], ["Zr", 0.9026, 0.0367, 0.8281], ["Zr", 0.1748, 0.5062, 0.6536], ["Zr", 0.7958, 0.5152, 0.7696], ["O", 0.3025, 0.6702, 0.9678], ["O", 0.5945, 0.51, 0.6737], ["O", 0.3387, 0.3, 0.925], ["O", 0.5103, 0.9835, 0.623], ["O", 0.3282, 0.6717, 0.6268], ["O", 0.6362, 0.0445, 0.6781], ["O", 0.8687, 0.2134, 0.7032], ["O", 0.1627, 0.3572, 0.6261], ["O", 0.8332, 0.4022, 0.8031], ["O", 0.8486, 0.9827, 0.6694], ["O", 0.6189, 0.1305, 0.8481], ["O", 0.9297, 0.7912, 0.9044], ["P", 0.8441, 0.9969, 0.6384], ["O", 0.9599, 0.8366, 0.8498], ["P", 0.0378, 0.8239, 0.8803], ["O", 0.3581, 0.7181, 0.7354], ["O", 0.8923, 0.4663, 0.7392], ["P", 0.167, 0.6659, 0.9543], ["P", 0.7264, 0.1931, 0.6916], ["O", 0.1715, 0.8485, 0.6261], ["Zr", 0.4794, 0.8703, 0.6576], ["O", 0.8167, 0.9959, 0.9188], ["P", 0.5517, 0.9753, 0.8371], ["Zr", 0.9798, 0.3437, 0.7377], ["Zr", 0.0531, 0.5153, 0.8884], ["P", 0.2419, 0.6741, 0.7132], ["O", 0.1752, 0.6652, 0.9225], ["O", 0.4641, 0.2929, 0.8362], ["O", 0.2516, 0.5635, 0.875], ["Zr", 0.6507, 0.3381, 0.8565], ["O", 0.6991, 0.8698, 0.6238], ["O", 0.1581, 0.7544, 0.7197], ["O", 0.8448, 0.1366, 0.6256], ["O", 0.6247, 0.1934, 0.7167], ["O", 0.6696, 0.3496, 0.625], ["O", 0.4545, 0.8425, 0.9229], ["P", 0.927, 0.1195, 0.9006], ["Zr", 0.7679, 0.5055, 0.6557], ["O", 0.956, 0.9953, 0.7808], ["O", 0.8357, 0.2086, 0.9635], ["Zr", 0.7674, 0.7805, 0.7707], ["O", 0.0125, 0.5052, 0.628], ["O", 0.9151, 0.6935, 0.8019], ["Zr", 0.2011, 0.0784, 0.9307], ["O", 0.5005, 0.0391, 0.7583], ["O", 0.1691, 0.968, 0.8849], ["O", 0.9321, 0.239, 0.8158], ["O", 0.6591, 0.8206, 0.9643], ["O", 0.82, 0.6785, 0.9632], ["P", 0.8452, 0.7112, 0.8294], ["O", 0.547, 0.7164, 0.6658], ["P", 0.2118, 0.518, 0.7961], ["O", 0.3572, 0.9747, 0.6652], ["O", 0.6475, 0.5731, 0.7769], ["O", 0.4958, 0.9984, 0.9653], ["P", 0.633, 0.1845, 0.7507]]}, "definitions": "The barrier for holes is the channel's valence edge less the insulator's, and that for electrons is the insulator's conduction edge less the channel's. By our own rule, the glass's valence edge passes over one filled level for every 20 anions, which in oxides usually puts it 0.2 to 0.7 eV under the highest, and with nitrogen can put it further. Its conduction edge passes over up to as many empty levels that are spread over fewer than ten atoms.", "run_times": ["r²SCAN and HSE06 on the channel's crystal (8 atoms): 8 s on 16 vCPUs (Intel Xeon).", "melt, quench and vibrations of the glass with PET-MAD, 6 runs (104 atoms): 822 to 900 s each on 4 vCPUs (Intel Xeon).", "r²SCAN relaxation of the glass in the DFT code, 6 runs (104 atoms): 122 to 902 s each on 16 vCPUs (AMD EPYC, Intel Xeon).", "levels of the glass in the DFT code, once with HSE06 and twice with dielectric-dependent PBE0, 6 runs (104 atoms): 188 to 591 s each on 16 vCPUs (AMD EPYC, Intel Xeon).", "melt and quench of the insulator on the channel with PET-MAD, 10 runs (284 atoms): 735 to 1,590 s each on 16 vCPUs (AMD EPYC, Intel Xeon).", "r²SCAN relaxation of the stack in the DFT code, 10 runs (380 atoms): 234 to 702 s each on 16 vCPUs (AMD EPYC, Intel Xeon)."]}